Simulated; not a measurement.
{"formula": "AgAu4Zn4", "space_group": "I4/m", "property": "Bader charges", "method": {"name": "r²SCAN, with Bader's analysis of the density", "program": "our DFT code", "known_error": "In our tests on over 100 crystals, our DFT code's and VASP's mean charges of an element differed by 0.01 e in the median, and by about 0.3 e at most, in perchlorates, where our DFT code's match a calculation with all the electrons."}, "notes": ["A Bader charge is not an oxidation state: in a salt it's usually smaller, and in an alloy it also counts how the atoms share the space.", "Our own script averages the atoms' charges, and gives any maximum of the density on a bond between two like atoms of a non-metal or metalloid to those atoms.", "Electrons between the atoms, as in an electride, count as an atom's unless the density has a maximum there.", "The values leave out spin–orbit coupling."], "structure": {"cell": {"a": 8.261, "c": 4.261}, "sites": [["Ag", "2a", 0, 0, 0], ["Au", "8h", 0.3016, 0.3551, 0], ["Zn", "8h", 0.0171, 0.6596, 0]], "relaxed_in": "r²SCAN", "starting_structure": "a calculated one from the Alexandria database"}, "values": {"mean_charges_e": {"Ag": 0.12, "Au": -0.47, "Zn": 0.44}, "mean_basin_volumes_Å3": {"Ag": 16.5, "Au": 19.7, "Zn": 12.6}}, "ground_state": {"method": "r²SCAN", "program": "our DFT code", "energy_above_hull_meV_per_atom": 75, "magnetic_order": "none"}, "run_times": {"this_property": ["Our DFT code, r²SCAN single point with Bader charges (9 atoms, 648 k-points): 41 s on 4 vCPUs (Intel Xeon)."]}}